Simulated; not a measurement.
{"formula": "Ba7SrPd3", "space_group": "Cm", "property": "surface energy and work function", "of": {"face": "(1 1 -1)", "terminations": ["2 Ba, with Pd at 0.36 Å, 2 Ba at 0.73 Å and 2 Ba at 3.53 Å beneath it as cut", "Sr, with Ba at 0.10 Å beneath it as cut"]}, "method": {"name": "r²SCAN+rVV10 on a slab", "program": "dft", "known_error": "In our r²SCAN tests, work functions were 0.2 eV too low on average and up to 0.7 (37 faces of 16 crystals), and five elements' mean surface energies within 21% of measurement; compounds' are untested."}, "notes": ["The surface stress is rough: in our test on one face of a metal, it went from 0.8 to 1.9 N/m with the mesh and the thickness.", "Layers, chains or molecules can stay where the learned potential left them, with forces under the limit, so the outer atoms' moves are unsure.", "The cut breaks 2.6 Ba–Pd (3.10 to 3.12 Å) and 1.3 Sr–Pd (3.09 Å) bonds per nm², for the two new faces together.", "The slab's two sides differ, so its energy and stress are their means, and any pair of numbers is in the order of the terminations.", "The slab is bare and stoichiometric. A learned potential (PET-OMat) chose its cut and starting positions, from which r²SCAN+rVV10 relaxed it, with its middle held. A reconstruction may have been missed, and no other thickness was tried."], "values": {"mean_surface_energy_J_per_m2": 0.46, "work_function_eV": [2.43, 2.46], "mean_tensile_surface_stress_averaged_over_directions_N_per_m": 0.1, "outer_atoms_move_out_from_slab_middle_A": [{"Ba": {"least": -0.1, "greatest": 0.01}}, {"Sr": -0.21}]}, "structure": {"cell": {"a": 14.95, "b": 9.043, "c": 10.782, "beta": 133.63}, "sites": [["Ba", "2a", 0, 0, 0], ["Ba", "2a", 0.0715, 0, 0.6712], ["Ba", "2a", 0.5012, 0, 0.994], ["Ba", "4b", 0.253, 0.2445, 0.5054], ["Ba", "4b", 0.3178, 0.2429, 0.1626], ["Sr", "2a", 0.5618, 0, 0.6641], ["Pd", "2a", 0.2848, 0, 0.334], ["Pd", "4b", 0.0355, 0.2501, 0.8324]], "relaxed_in": "r²SCAN+rVV10", "starting_structure": "a calculated one from the Alexandria database", "slab": {"atoms": 22, "thickness_A": 13.9, "surface_cell": {"a": 8.74, "b": 9.02, "gamma": 104.8}}}, "ground_state": {"method": "r²SCAN+rVV10", "program": "dft", "energy_above_hull_meV_per_atom": 8, "magnetic_order": "none"}, "notes_on_the_results": {"notes": ["Another cut of this face gives 0.46 J/m², as the mean of its two sides."]}, "run_times": {"this_property": ["The learned potential PET-OMat, first guess at the structure, which DFT may not use (11 atoms): 10 s on 4 vCPUs (AMD EPYC).", "The learned potential PET-OMat, screening and relaxations of candidate slabs, 3 runs (at most 112 atoms): from 54 s (1 face) to 1.9 min (14 faces) on 16 vCPUs, summing to 4.0 min.", "r²SCAN+rVV10 relaxation in a fixed cell, 5 runs (22 atoms, cell with vacuum): from 58 s (16 k-points, 4 steps) to 2.3 min (20 k-points, 5 steps) on 16 vCPUs (Intel Xeon), summing to 9.1 min.", "r²SCAN+rVV10 single point, 8 runs: from 24 s (11 atoms, 324 k-points) to 2.4 min (11 atoms, 420 k-points) on 16 vCPUs, summing to 12 min.", "Together these used 6.6 vCPU-hours.", "These runs were for 5 cuts of its faces together."]}}